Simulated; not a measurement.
{"formula": "ZnSnP4O12", "space_group": "C2/c", "property": "effective masses", "method": {"name": "r²SCAN without spin–orbit coupling or phonons, as the bare bands' conductivity masses, averaged over each edge's carriers at 300 K", "program": "The DFT code and BoltzTraP2 26.3.1", "known_error": "In our tests against HSE06 with spin–orbit coupling, r²SCAN's mean masses were 8% off for the electrons of 12 semiconductors and 13% off for the holes of nine, which were mostly too light."}, "notes": ["A carrier's mass is the harmonic mean over directions.", "The distance to the next band is the least at one k-point, among the states within 0.1 eV of the edge.", "Spin–orbit coupling on its heavy atoms can change the masses markedly.", "Coordinates of k are in the reciprocal axes of the conventional cell.", "The remaining notes are on the crystal's structure and ground state.", "The gap in r²SCAN is typically 20 to 30% too narrow, by our tests."], "caution": "The crystal's structure or ground state is in some doubt; see the notes after the results.", "structure": {"cell": {"a": 12.624, "b": 10.388, "c": 8.904, "beta": 126.07}, "sites": [["Zn", "4e", 0, 0.3196, 0.25], ["Sn", "4a", 0, 0, 0], ["P", "8f", 0.2253, 0.4411, 0.9774], ["P", "8f", 0.2308, 0.2496, 0.2253], ["O", "8f", 0.1099, 0.2101, 0.2112], ["O", "8f", 0.1324, 0.45, 0.4121], ["O", "8f", 0.1322, 0.0408, 0.8736], ["O", "8f", 0.1708, 0.3269, 0.0357], ["O", "8f", 0.1622, 0.1813, 0.6084], ["O", "8f", 0.2099, 0.3789, 0.7997]], "relaxed_in": "r²SCAN", "starting_structure": "a calculated one from the Alexandria database"}, "values": {"electron_mass_mₑ": 1.5, "electron_masses_by_direction_mₑ": {"at 5° from c": 0.84, "at 5° from the normal to the bc plane": 1.4, "along b": 9.2}, "electron_density_of_states_mass_mₑ": 3.4, "effective_density_of_conduction_states_at_300_K_per_cm3": 1.6e+20, "conduction_bottom_at": "zone-boundary point k = (0.5, 0.5, 0)", "distance_to_the_next_conduction_band_eV": 0.31, "hole_mass_mₑ": 1.6, "hole_masses_by_direction_mₑ": {"at 6° from c": 1.2, "along b": 1.7, "at 6° from the normal to the bc plane": 2.2}, "hole_density_of_states_mass_mₑ": 1.6, "effective_density_of_valence_states_at_300_K_per_cm3": 4.9e+19, "valence_top_at": "Γ", "distance_to_the_next_valence_band_eV": 0.9}, "ground_state": {"method": "r²SCAN", "program": "dft", "energy_above_hull_meV_per_atom": 64, "magnetic_order": "none"}, "notes_on_the_results": {"notes": ["The remaining notes are on the crystal's structure and ground state.", "The crystal's relaxation moved far from the starting structure."]}, "run_times": {"this_property": ["r²SCAN single point with band energies, 5 runs (36 atoms, 24 k-points): from 14 s (bands at 37 k-points) to 39 s (bands at 320 k-points) on 16 vCPUs (AMD EPYC), summing to 2.7 min.", "BoltzTraP2, band interpolation and Boltzmann transport (36 atoms, 3 bands, 533 irreducible k-points): 3 s on 4 vCPUs (AMD EPYC).", "Together these used 43 vCPU-minutes."]}}